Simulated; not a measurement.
{"formula": "RbTmP4O12", "space_group": "P2_1/c", "property": "orbital make-up of the electronic states", "method": {"name": "r²SCAN, with Löwdin's projections of the states", "program": "our DFT code", "known_error": "In our tests on 61 crystals, our DFT code and VASP agreed within 0.05 eV on a centre and 1 point on a share nine times in ten, but another choice of orbitals often changes a share by 10 to 60% of itself, and typically moves a centre by 0.1 eV, or by 0.3 for an early metal's d and 0.7 for a metal's p."}, "notes": ["Our DFT code projects the states on free atoms' orbitals, made orthogonal by Löwdin's method, and our own script averages over energy, so counts and shares are approximate.", "A shell's centre is the mean energy of the middle 80% of its filled states, over all its element's atoms, and its marks are the means around their 10% and 90% points. Its count includes its share of the bonds, so a formally empty shell has one too.", "What a shell has below the lowest energy that is counted, as in the 2s bands of N, O and F, is left out, so its count can be short.", "Energies are from the valence-band top, and states are counted down to −12 eV, or −17 for Rb 4p. A shell may have gaps between its marks, so its centre is a mean and needn't be a level. Weight in a distant band can pull a mark far out, and the centre too.", "The shares of the highest filled and the lowest empty state are means over any states that are degenerate with them. Those within 0.3 eV can differ, since a flatter band nearby can outweigh that state.", "The d shell of Tm is wide enough to take in part of the neighbours' states, so its weight in the filled states can be too high.", "These states are calculated without spin–orbit coupling, which would split Rb 4p.", "The remaining notes are on the crystal's structure and ground state.", "Tm is calculated as trivalent, with its 4f electrons held in the core, so their moment and levels are left out. Its PAW file is pslibrary's, regenerated with an added f projector that was set by agreement with VASP.", "Tm's empty 4f level may really lie below the conduction band, and narrow the gap.", "The gap in r²SCAN is usually too narrow, unless a real 4f level lies inside it."], "caution": "Some of these results are doubtful; see the notes after them.", "structure": {"cell": {"a": 10.199, "b": 8.793, "c": 12.685, "beta": 124.13}, "sites": [["Rb", "4e", 0.2331, 0.0629, 0.0428], ["Tm", "4e", 0.3158, 0.7278, 0.8176], ["P", "4e", 0.0248, 0.0241, 0.2802], ["P", "4e", 0.1985, 0.6128, 0.0247], ["P", "4e", 0.3272, 0.1708, 0.3685], ["P", "4e", 0.3906, 0.0919, 0.7424], ["O", "4e", 0.0364, 0.5508, 0.9011], ["O", "4e", 0.0737, 0.5868, 0.7191], ["O", "4e", 0.1349, 0.5933, 0.3016], ["O", "4e", 0.1555, 0.1571, 0.3455], ["O", "4e", 0.1634, 0.7146, 0.0997], ["O", "4e", 0.269, 0.0469, 0.5967], ["O", "4e", 0.2807, 0.2102, 0.756], ["O", "4e", 0.2973, 0.6727, 0.9818], ["O", "4e", 0.3719, 0.0256, 0.3367], ["O", "4e", 0.4249, 0.5427, 0.325], ["O", "4e", 0.4317, 0.2437, 0.4949], ["O", "4e", 0.4745, 0.6773, 0.7429]], "relaxed_in": "r²SCAN", "starting_structure": "a calculated one from the Materials Project"}, "values": {"filled_shells": {"Rb 4p": {"electrons_per_atom": 6.0, "centre_eV": -8.06, "lower_mark_eV": -8.1, "upper_mark_eV": -7.9}, "Tm 5d": {"electrons_per_atom": 1.1, "centre_eV": -3.52, "lower_mark_eV": -5.9, "upper_mark_eV": -1.0}, "P 3p": {"electrons_per_atom": 1.1, "centre_eV": -5.45, "lower_mark_eV": -9.8, "upper_mark_eV": -1.7}, "O 2p": {"electrons_per_atom": 5.0, "centre_eV": -2.68, "lower_mark_eV": -6.9, "upper_mark_eV": -0.4}}, "shares_within_0.3_eV_of_the_valence_band_top_percent": {"O 2p": 97, "P 3p": 1, "the rest": 2}, "shares_within_0.3_eV_of_the_conduction_band_bottom_percent": {"O 2p": 5, "Tm 5d": 3, "P 3p": 1, "the rest": 92}, "shares_of_the_highest_filled_state_percent": {"O 2p": 98, "P 3p": 1, "the rest": 2}, "shares_of_the_lowest_empty_state_percent": {"O 2p": 3, "Tm 5d": 2, "P 3p": 1, "the rest": 94}}, "ground_state": {"method": "r²SCAN", "program": "our DFT code", "energy_above_hull_meV_per_atom": 0, "magnetic_order_without_4f_moments": "none"}, "notes_on_the_results": {"notes": ["The highest energy at which Rb 4p holds most of the states is −7.96 eV, and the next band begins 0.10 eV above that.", "The rest of the states lies in shells that aren't named, such as most elements' outer s, or in no orbital, as between the atoms. At the conduction-band bottom it is so large that the named shells are a poor description. Most metals' empty p shells aren't projected on, so their neighbours' counts and shares take in part of that weight."]}, "run_times": {"this_property": ["Our DFT code, r²SCAN single point with density of states (72 atoms, 3×3×3 k-mesh, 252-point k-mesh for the density of states): 5.1 min on 16 vCPUs (AMD EPYC)."]}}